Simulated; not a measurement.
{"formula": "TaNb2W2", "space_group": "Cmcm", "property": "orbital make-up of the electronic states", "method": {"name": "r²SCAN, with Löwdin's projections of the states", "program": "our DFT code", "known_error": "In our tests on 61 crystals, our DFT code and VASP agreed within 0.05 eV on a centre and 1 point on a share nine times in ten, but another choice of orbitals often changes a share by 10 to 60% of itself, and typically moves a centre by 0.1 eV, or by 0.3 for an early metal's d and 0.7 for a metal's p."}, "notes": ["Our DFT code projects the states on free atoms' orbitals, made orthogonal by Löwdin's method, and our own script averages over energy, so counts and shares are approximate.", "A shell's centre is the mean energy of the middle 80% of its filled states, over all its element's atoms, and its marks are the means around their 10% and 90% points. Its count includes its share of the bonds, so a formally empty shell has one too.", "Energies are from the Fermi level, and states are counted down to −17 eV. A shell may have gaps between its marks, so its centre is a mean and needn't be a level. Weight in a distant band can pull a mark far out, and the centre too.", "Densities of states are of both spins, and are converged to about 5%, except beside narrow peaks and in dips. Those at the Fermi level are averaged over about 0.1 eV, so beside a steep edge they take in its tail.", "The rest of the states lies in shells that aren't named, such as most elements' outer s, or in no orbital, as between the atoms. Most metals' empty p shells aren't projected on, so their neighbours' counts and shares take in part of that weight.", "These states are calculated without spin–orbit coupling, which would split Ta 5d and W 5d."], "structure": {"cell": {"a": 3.236, "b": 22.89, "c": 4.599}, "sites": [["Ta", "4c", 0, 0.1477, 0.25], ["Nb", "4c", 0, 0.7526, 0.25], ["Nb", "4c", 0, 0.9502, 0.25], ["W", "4c", 0, 0.3509, 0.25], ["W", "4c", 0, 0.5494, 0.25]], "relaxed_in": "r²SCAN", "starting_structure": "a calculated one from the Alexandria database"}, "values": {"filled_shells": {"Ta 5d": {"electrons_per_atom": 4.0, "centre_eV": -2.0, "lower_mark_eV": -4.0, "upper_mark_eV": -0.4}, "Nb 4d": {"electrons_per_atom": 4.3, "centre_eV": -1.96, "lower_mark_eV": -4.0, "upper_mark_eV": -0.4}, "W 5d": {"electrons_per_atom": 5.0, "centre_eV": -1.97, "lower_mark_eV": -3.9, "upper_mark_eV": -0.5}}, "states_at_the_fermi_level_per_eV_per_atom": 0.87, "mean_states_per_eV_per_atom_in_ranges_from_the_fermi_level": {"−1.5 to 0 eV": 1.29, "−0.3 to 0 eV": 1.03, "0 to 0.3 eV": 0.65, "0 to 1.5 eV": 0.43}, "shares_at_the_fermi_level_percent": {"W 5d": 35, "Nb 4d": 34, "Ta 5d": 16, "the rest": 15}, "states_at_the_fermi_level_per_eV_per_atom_of_its_element": {"Ta 5d": 0.69, "Nb 4d": 0.74, "W 5d": 0.77}}, "ground_state": {"method": "r²SCAN", "program": "our DFT code", "energy_above_hull_meV_per_atom": 23, "magnetic_order": "none"}, "notes_on_the_results": {"notes": ["Within 1.5 eV of the Fermi level the density of states, per eV and atom and averaged over about 0.1 eV, is highest (1.69) at −0.70 eV. It stays above half of that from −2.28 to +0.03 eV, which reaches beyond those 1.5 eV. Within 1.5 eV of the Fermi level it is lowest (0.32) at +1.05 eV."]}, "run_times": {"this_property": ["Our DFT code, r²SCAN single point with density of states (10 atoms, 968 k-points, 5,600-point k-mesh for the density of states): 57 s on 16 vCPUs (AMD EPYC)."]}}